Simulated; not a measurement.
{"formula": "LiCaGaF6", "space_group": "P-31c", "property": "relaxed structure and formation energy", "method": {"name": "r²SCAN", "program": "dft", "known_error": "On oxides and halides in our tests, it missed measured formation enthalpies by 0.07 eV per atom and volumes by 1% on average. Its competing phases and elements may have used any of our builds. Put on one zero, their energies agreed within 0.13 meV per atom in nine of ten, but about one magnetic run in fifty ended in another state."}, "notes": ["A learned potential took the relaxation's first steps, and DFT finished it. No distortion of lower symmetry was looked for, except any that an order of spins or orbitals brings, so the crystal may be unstable against one.", "The hull is built from a list of measured and predicted phases of these elements, in the same method. Most of those were relaxed by a learned potential and then loosely by DFT, which in a few left the potential's cell as it was.", "The formation energy is relative to bcc Li, fcc Ca, α-Ga and F₂ molecules.", "Our list of phases has no other structure of this formula, so none was compared.", "The gap of a halide in r²SCAN is typically 25 to 35% too narrow, by our tests."], "structure": {"cell": {"a": 5.065, "c": 9.771}, "sites": [["Li", "2c", "1/3", "2/3", 0.25], ["Ca", "2b", 0, 0, 0], ["Ga", "2d", "2/3", "1/3", 0.25], ["F", "12i", 0.017, 0.3665, 0.6407]], "relaxed_in": "r²SCAN", "before_relaxation": {"source": "a calculated one from the Materials Project", "space_group": "P-31c", "cell": {"a": 5.17, "c": 9.878}, "sites": [["Li", "2c", "1/3", "2/3", 0.25], ["Ca", "2b", 0, 0, 0], ["Ga", "2d", "2/3", "1/3", 0.25], ["F", "12i", 0.0191, 0.3661, 0.6403]]}}, "values": {"formation_energy_eV_per_atom": -3.444, "energy_above_hull_meV_per_atom": 0, "cohesive_energy_eV_per_atom": 4.75, "band_gap_eV": 7.68, "gap_is_direct": false, "least_direct_gap_eV": 7.73, "density_g_per_cm3": 3.53, "volume_Å3_per_atom": 12.06, "magnetic_order": "none", "dimensions_of_bonding": 3, "is_polar": false, "nearest_neighbours_Å": {"Ga–F": 1.89, "Li–F": 2.0, "Ca–F": 2.28}, "neighbours": {"Li": "6 F at 2.00 Å [LiF₆ octahedron, angles 80 to 94°]", "Ca": "6 F at 2.28 Å [CaF₆ octahedron]", "Ga": "6 F at 1.89 Å [GaF₆ octahedron, angles 86 to 92°]", "F": "1 Ga at 1.89 Å, 1 Li at 2.00 Å and 1 Ca at 2.28 Å"}, "shortest_distances_of_other_pairs_Å": {"Li–Ga": 2.92, "Li–Ca": 3.81, "Ca–Ga": 3.81}, "lowest_mixture_of_other_formulas": [{"formula": "CaGaF5", "space_group": "C2/c", "share_of_atoms": 0.518, "formation_energy_eV_per_atom": -3.481, "structure_is_by_analogy": true}, {"formula": "Li3GaF6", "space_group": "C2/c", "share_of_atoms": 0.37, "formation_energy_eV_per_atom": -3.096, "structure_is_from": "the Materials Project"}, {"formula": "CaF2", "space_group": "Fm-3m", "share_of_atoms": 0.111, "formation_energy_eV_per_atom": -4.245, "structure_is_from": "the Materials Project"}], "energy_above_that_mixture_meV_per_atom": -20}, "notes_on_the_results": {"notes": ["Through its 6 F, Li shares edges with 3 Ga, and corners with 6 Ca. Through its 6 F, Ca shares corners with 6 Li and 6 Ga. Through its 6 F, Ga shares edges with 3 Li, and corners with 6 Ca.", "The relaxed crystal is itself among the listed phases, one from the Materials Project, and the Materials Project or the COD lists a sample in its space group.", "No moments survive from a start with parallel spins.", "The band gap is indirect, from a point near k = (0.25, 0.17, 0.07) to Γ. The least direct gap lies at Γ. Here k is in the reciprocal axes of the conventional cell."]}, "run_times": {"relaxation_and_ground_state": ["r²SCAN single point, 2 runs (18 atoms): 11 s (48 k-points, spin-polarised) and 14 s (256 k-points) on 4 vCPUs (AMD EPYC).", "r²SCAN relaxation (18 atoms, 48 k-points, 5 steps): 15 s on 4 vCPUs (AMD EPYC).", "r²SCAN single point with band energies, 2 runs (18 atoms, 48 k-points): 15 s (bands at 51 k-points) and 17 s (bands at 24 k-points) on 4 vCPUs (AMD EPYC).", "Together these used 4.8 vCPU-minutes."]}}